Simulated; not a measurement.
{"formula": "RbBeScO3", "space_group": "P2_1/m", "property": "effective masses", "method": {"name": "r²SCAN without spin–orbit coupling or phonons, as the bare bands' conductivity masses, averaged over each edge's carriers at 300 K", "program": "The DFT code and BoltzTraP2 26.3.1", "known_error": "In our tests against HSE06 with spin–orbit coupling, r²SCAN's mean masses were 8% off for the electrons of 12 semiconductors and 13% off for the holes of nine, which were mostly too light."}, "notes": ["A carrier's mass is the harmonic mean over directions.", "The distance to the next band is the least at one k-point, among the states within 0.1 eV of the edge.", "Coordinates of k are in the reciprocal axes of the conventional cell.", "The remaining notes are on the crystal's structure and ground state.", "The gap in r²SCAN is typically 20 to 30% too narrow, by our tests."], "values": {"electron_mass_mₑ": 0.77, "electron_masses_by_direction_mₑ": {"at 4° from [101]": 0.6, "along b": 0.78, "at 4° from [10−1]": 1.1}, "electron_density_of_states_mass_mₑ": 0.75, "effective_density_of_conduction_states_at_300_K_per_cm3": 1.6e+19, "conduction_bottom_at": "Γ", "distance_to_the_next_conduction_band_eV": 0.11, "hole_mass_mₑ": 2.6, "hole_masses_by_direction_mₑ": {"along b": 1.6, "at 8° from [101]": 2.4, "at 8° from [10−1]": 8.9}, "hole_density_of_states_mass_mₑ": 4.4, "effective_density_of_valence_states_at_300_K_per_cm3": 2.3e+20, "valence_top_at": "near k = (0.01, 0.24, 0.47)", "distance_to_the_next_valence_band_eV": 0.02}, "structure": {"cell": {"a": 7.567, "b": 3.162, "c": 7.595, "beta": 112}, "sites": [["Rb", "2e", 0.2385, 0.25, 0.2121], ["Be", "2e", 0.6063, 0.25, 0.0734], ["Sc", "2e", 0.1477, 0.25, 0.6636], ["O", "2e", 0.4543, 0.25, 0.8576], ["O", "2e", 0.8292, 0.25, 0.1425], ["O", "2e", 0.8557, 0.25, 0.5207]], "relaxed_in": "r²SCAN", "starting_structure": "a calculated one from the Alexandria database"}, "ground_state": {"method": "r²SCAN", "program": "dft", "energy_above_hull_meV_per_atom": 31, "magnetic_order": "none"}, "run_times": {"this_property": ["r²SCAN single point with band energies, 5 runs (12 atoms, 63 k-points): from 6 s (bands at 96 k-points) to 18 s (bands at 320 k-points) on 16 vCPUs (Intel Xeon), summing to 54 s.", "r²SCAN single point with band energies (12 atoms, 63 k-points, bands at 1 k-point): 7 s on 4 vCPUs (Intel Xeon).", "BoltzTraP2, band interpolation and Boltzmann transport (12 atoms, 6 bands, 618 irreducible k-points): 8 s on 4 vCPUs (AMD EPYC).", "Together these used 15 vCPU-minutes."]}}